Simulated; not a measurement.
{"formula": "NiV3S6", "space_group": "P-1", "property": "orbital make-up of the electronic states", "method": {"name": "r²SCAN, with Löwdin's projections of the states", "program": "our DFT code", "known_error": "In our tests on 61 crystals, our DFT code and VASP agreed within 0.05 eV on a centre and 1 point on a share nine times in ten, but another choice of orbitals often changes a share by 10 to 60% of itself, and typically moves a centre by 0.1 eV, or by 0.3 for an early metal's d and 0.7 for a metal's p."}, "notes": ["Our DFT code projects the states on free atoms' orbitals, made orthogonal by Löwdin's method, and our own script averages over energy, so counts and shares are approximate.", "A shell's centre is the mean energy of the middle 80% of its filled states, over all its element's atoms, and its marks are the means around their 10% and 90% points. Its count includes its share of the bonds, so a formally empty shell has one too.", "Energies are from the Fermi level, and states are counted down to −12 eV, or −17 for V 3d and S 3p. A shell may have gaps between its marks, so its centre is a mean and needn't be a level. Weight in a distant band can pull a mark far out, and the centre too.", "Densities of states are of both spins, and are converged to about 5%, except beside narrow peaks and in dips. Those at the Fermi level are averaged over about 0.1 eV, so beside a steep edge they take in its tail.", "The rest of the states lies in shells that aren't named, such as most elements' outer s, or in no orbital, as between the atoms. Most metals' empty p shells aren't projected on, so their neighbours' counts and shares take in part of that weight.", "The remaining notes are on the crystal's structure and ground state.", "Without a U, r²SCAN can turn an insulating sulfide or selenide with moments into a metal, as r²SCAN did GaV₄S₈ in our tests, though most such metals had no gap in HSE06 either.", "r²SCAN can give a metal moments that are too large, or that the real one lacks, and can choose the wrong order."], "caution": "The crystal's structure or ground state is in some doubt; see the notes after the results.", "structure": {"cell": {"a": 5.821, "b": 5.845, "c": 6.478, "alpha": 64.73, "beta": 64.58, "gamma": 60.82}, "sites": [["Ni", "1a", 0, 0, 0], ["V", "1h", 0.5, 0.5, 0.5], ["V", "2i", 0.1948, 0.1797, 0.4768], ["S", "2i", 0.0877, 0.7658, 0.7348], ["S", "2i", 0.2451, 0.5914, 0.2488], ["S", "2i", 0.4109, 0.0905, 0.7535]], "relaxed_in": "r²SCAN", "starting_structure": "a calculated one from the Materials Project"}, "values": {"filled_shells": {"Ni 3d": {"electrons_per_atom": 8.5, "centre_eV": -2.66, "lower_mark_eV": -4.9, "upper_mark_eV": -1.1}, "V 3d": {"electrons_per_atom": 3.7, "centre_eV": -2.54, "lower_mark_eV": -6.5, "upper_mark_eV": -0.4}, "S 3p": {"electrons_per_atom": 4.6, "centre_eV": -3.76, "lower_mark_eV": -5.8, "upper_mark_eV": -1.4}}, "states_at_the_fermi_level_per_eV_per_atom": 0.42, "mean_states_per_eV_per_atom_in_ranges_from_the_fermi_level": {"−1.5 to 0 eV": 0.56, "−0.3 to 0 eV": 0.37, "0 to 0.3 eV": 0.5, "0 to 1.5 eV": 0.59}, "shares_at_the_fermi_level_percent": {"V 3d": 69, "S 3p": 20, "Ni 3d": 8, "the rest": 3}, "states_at_the_fermi_level_per_eV_per_atom_of_its_element": {"Ni 3d": 0.32, "V 3d": 0.97, "S 3p": 0.14}}, "ground_state": {"method": "r²SCAN", "program": "our DFT code", "energy_above_hull_meV_per_atom": 37, "magnetic_order": "ferrimagnetic"}, "notes_on_the_results": {"notes": ["Within 1.5 eV of the Fermi level the density of states, per eV and atom and averaged over about 0.1 eV, is highest (0.71) at +1.05 eV. It stays above half of that from −0.18 to +1.48 eV. Within 1.5 eV of the Fermi level it is lowest (0.31) at the upper end of that range.", "The remaining notes are on the crystal's structure and ground state.", "The crystal's relaxation began in space group R-3 with 10 atoms in the primitive cell, and didn't keep that symmetry.", "Against the structure on which the magnetic orders were first compared, the lowest one's relaxation strains the crystal by up to 2.3% and shifts atoms by up to 0.14 Å."]}, "run_times": {"this_property": ["Our DFT code, r²SCAN single point with density of states (20 atoms, 144 k-points, 968-point k-mesh for the density of states, spin-polarised): 12 min on 16 vCPUs (AMD EPYC)."]}}